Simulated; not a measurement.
{"series": "On GaF₃(01-12) at its fivefold site, a reagent hands one acac to one Ga atom, and leaves with one of the surface's halogen atoms", "what_changes": "the reagent", "about": "These values are gathered from the members' own records, and the series may have further members that aren't given here. A pair of members is compared in the methods that have both. The methods disagree on it if two put it in opposite orders, each by more than any stated margin, and it's otherwise too close to tell if one is within that margin. Signs are counted likewise. A percentage is null where the mean size is within the margin. Agreement between methods doesn't show that they're right.", "quantities": [{"quantity": "the reaction energy, in eV", "methods_and_checks": ["A model of a step in thermal atomic layer etching. Materials and reagents are varied systematically, so this pair needn't be a known or workable etch. A star marks what is bound to the surface. Each gas is the one written molecule, though some would condense or form dimers, as those of Al and Ga do strongly. Plane-wave PAW DFT on slabs in the DFT code, with no zero-point terms. A learned potential proposed the structures, r²SCAN+rVV10 converged them, and any other method is a single point on those. This sort missed our check against the temperatures at which chlorosilanes begin to exchange Cl for F on fluoride powders, which tests only an order. Over 14 cases, the path's highest point over the free reagent in r²SCAN+rVV10 put 16 of 22 like pairs (73%) in the measured order, where the mark was 75% and chance gives 50%. No other reagent or sort of surface was tested. Si(CH₃)₄, which doesn't react, lay above SiCl₄ on 5 of the 5 fluorides that have both values, where the mark was 5 of 6. No single step's measured barrier was found. RPBE has no dispersion term, so can put a state that dispersion binds, as it does a large adsorbed molecule, far too high. The methods' agreement is therefore also counted without it. A search with twice the effort and another seed led DFT to a highest saddle or a product over 0.1 eV lower in 8 of 28 repeated cases (by up to 1.19 eV), and to another sort of outcome in 3. On bare oxides alone, it found a lower one in 4 of 7. "], "members": [{"member": "Hacac", "note": "F* + Hacac → acac* + HF. acac is acetylacetonate. The surface after is in the lowest form that was found with the ligand on that atom, and not the path's own.", "r²SCAN+rVV10": -1.24, "rev-vdW-DF2": -1.01, "RPBE": -0.17, "HSE06-D3(BJ)": -1.16, "ωB97M-V": -1.33}, {"member": "Sn(acac)₂", "note": "F* + Sn(acac)₂ → acac* + SnF(acac). acac is acetylacetonate. Its own record lists a doubt.", "r²SCAN+rVV10": -1.46, "HSE06-D3(BJ)": -1.39, "rev-vdW-DF2": -1.28, "RPBE": -0.74, "ωB97M-V": -1.47}], "agreement": {"margin": 0.03, "all methods but RPBE": {"on_each_member's_sign": {"agree": 2, "disagree": 0}, "on_each_pair's_order": {"agree": 1, "disagree": 0}}, "all methods": {"on_each_member's_sign": {"agree": 2, "disagree": 0}, "on_each_pair's_order": {"agree": 1, "disagree": 0}}, "rev-vdW-DF2 against r²SCAN+rVV10": {"on_each_member's_sign": {"agree": 2, "disagree": 0}, "on_each_pair's_order": {"agree": 1, "disagree": 0}, "mean_difference": 0.205, "mean_absolute_difference_as_percent_of_the_mean_size": 15.2, "mean_absolute_difference_in_changes_between_members_as_percent_of_their_mean_size": 22.7}, "HSE06-D3(BJ) against r²SCAN+rVV10": {"on_each_member's_sign": {"agree": 2, "disagree": 0}, "on_each_pair's_order": {"agree": 1, "disagree": 0}, "mean_difference": 0.075, "mean_absolute_difference_as_percent_of_the_mean_size": 5.6, "mean_absolute_difference_in_changes_between_members_as_percent_of_their_mean_size": 4.5}, "ωB97M-V against r²SCAN+rVV10": {"on_each_member's_sign": {"agree": 2, "disagree": 0}, "on_each_pair's_order": {"agree": 1, "disagree": 0}, "mean_difference": -0.05, "mean_absolute_difference_as_percent_of_the_mean_size": 3.7, "mean_absolute_difference_in_changes_between_members_as_percent_of_their_mean_size": 36.4}, "RPBE against r²SCAN+rVV10": {"on_each_member's_sign": {"agree": 2, "disagree": 0}, "on_each_pair's_order": {"agree": 1, "disagree": 0}, "mean_difference": 0.895, "mean_absolute_difference_as_percent_of_the_mean_size": 66.3, "mean_absolute_difference_in_changes_between_members_as_percent_of_their_mean_size": 159.1}}}]}